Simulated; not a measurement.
{"formula": "SrP3", "space_group": "C2/m", "property": "barrier to an atom's migration", "of": {"atom": "Sr", "mechanism": "vacancy", "path": "the easiest"}, "method": {"name": "r²SCAN in a supercell, on paths from nudged elastic bands in the learned potential PET-MAD", "program": "The DFT code, with UPET 0.3.1 and ASE 3.30 for the paths", "known_error": "For vacancies in eight pure metals in our tests, plain r²SCAN missed measured barriers by 0.12 eV on average."}, "notes": ["The barrier is the least energy, above the lowest form of one isolated vacancy, at which the hops that were found join into an endless path. The energy to make the vacancy, its binding to other defects, and zero-point motion are left out.", "The supercell has 48 atoms and repeats every 9.2 Å, with the crystal's lattice held. The vacancy is neutral, since the crystal comes out as a metal. If the real one has a gap, its vacancy may be charged, and have another barrier.", "The potential's own figures and the size corrections come from structures that the learned potential PET-MAD relaxed and DFT didn't. The potential was trained on r²SCAN.", "Each energy has its own size correction, for the strain between the defect and its periodic copies, which the potential finds in a cell of 288 atoms.", "The search follows a limited number of forms and hops, and can miss a lower path.", "Fixed settings of the search for hops, unless a run says otherwise: BFGS relaxes the defect's forms to 0.015 eV/Å or for 150 steps, whichever comes first. Each hop is first relaxed halfway along, in up to 5 of the roomiest ways past the atoms in between. Only hops that may bear on a barrier, and a few more, get a band, by one of those ways. Another way gets one only if its middle lies below that band's top, so a lower way can be missed. A band starts with 5 to 9 images between its ends, and has springs of 1 eV/Å² and the improved tangent. FIRE moves it to 0.3 eV/Å or for 25 steps, and then, with its top image climbing and looser limits for the others, to 0.04 eV/Å or for 80 steps. A band that passes a resting place is split there. A top image that hasn't settled is then moved on its own, by BFGS. A hop is given up if its ends relax to other places, if over 0.12 eV/Å is left on its top image, or if an atom jumps over 2.2 Å between images. In a larger cell BFGS relaxes each form and saddle to 0.01 eV/Å or for 110 steps, with a saddle kept from moving along its unstable mode, or along its band if none is found. It counts as lost there if its fastest atom's distance to one of its 4 nearest neighbours changes by over 0.3 Å. Any band still running 120 minutes into the search is stopped, and so is any relaxation at 180 minutes.", "Fixed settings of the denser bands in PET-MAD: up to 12 hops that still have no saddle, and may decide the easiest path or the barrier that was asked for, get such bands from two starts, and keep the lower. Those have 7 to 35 images between their ends, whatever number the run has set, and springs of 5 eV/Å². FIRE moves them whole for up to 250 steps, and only then do their top images climb, by BFGS. They are given up 220 minutes into the search, and in this potential the search's other two limits on time are 180 minutes longer than usual.", "Fixed settings of DFT's correction of a hop: it takes up to 10 quasi-Newton steps, which start from the potential's force constants and move no atom over 0.2 Å. They end once the next is predicted to change the energy by under 0.02 eV, or 0.06 after the last that is allowed, and that change is added. A saddle whose first forces reach 0.15 eV/Å (rms) is also tested by a step off it, if any step is left.", "The remaining notes are on the crystal's structure and ground state.", "The measured crystal that matches it was made under high pressure, and may be only metastable at normal pressure."], "caution": "The crystal's structure or ground state is in some doubt; see the notes after the results.", "structure": {"cell": {"a": 9.199, "b": 7.343, "c": 5.747, "beta": 113.31}, "sites": [["Sr", "4i", 0.1624, 0, 0.3546], ["P", "4i", 0.4874, 0, 0.1884], ["P", "8j", 0.1406, 0.2463, 0.8215]], "relaxed_in": "r²SCAN", "starting_structure": "a measured one from the Crystallography Open Database"}, "values": {"barrier_eV": 0.92, "path_crosses_the_crystal": "in the (2 0 −1) plane", "hops_calculated_in_DFT": [{"between": "two Sr sites", "length_Å": 4.09, "saddle_above_the_lowest_form_eV": 0.92}], "neighbours_of_the_moving_atom": {"at_the_limiting_saddle": "4 P at 2.87 to 3.09 Å", "nearest_other_atom_there": "P at 3.41 Å", "nearest_P_there_had_they_not_moved": "2.43 to 3.00 Å", "nearest_P_when_it_is_on_its_lattice_site": "10 at 3.04 to 3.49 Å"}, "size_correction_in_the_barrier_eV": -0.05, "by_the_learned_potential_alone": {"barrier_eV": 1.04, "energies_along_the_limiting_hop_without_size_correction_eV": [0.0, 0.17, 0.53, 0.91, 1.09, 0.92, 0.56, 0.19, 0.02], "limiting_hop_bows_by_Å": 0.0}}, "ground_state": {"method": "r²SCAN", "program": "dft", "energy_above_hull_meV_per_atom": 0, "magnetic_order": "none"}, "notes_on_the_results": {"notes": ["The path that was followed crosses the crystal along b. With other hops, which only the potential followed here and puts no higher than the limiting one, a path crosses the crystal in the (2 0 −1) plane. Only hops between Sr's own sites were tried, though in an alloy a path through another element's may be lower.", "On the potential's vacancy and saddle, r²SCAN found forces of 0.18 eV/Å (rms). Relaxing them in r²SCAN moved atoms by up to 0.05 Å. That took 1 step for the vacancy and 1 step for the saddle.", "Of 6 candidate hops, the potential has a finished band for 3. The search dropped 1 of the 6 beforehand, for lying over about 5 eV halfway or for sliding to another resting place. With no correction for the cell's size, it has the limiting hop's top at 1.09 eV. The lowest hops that this calculation left to the potential are one of 3.99 Å in the ac plane, with its top at 0.92 eV; one of 3.96 Å along [1 0 −1], at 1.69 eV. Those with no finished band include one of 5.89 Å along ⟨110⟩, whose roughly relaxed middle lies at 2.70 eV.", "Joining hops into one network in all three directions takes 1.38 eV, by a calculation that rests partly on structures which only the potential relaxed.", "In the supercell the potential has 1.09 eV for the saddle that limits its own easiest path, and on the same structures, with no atom moved, a second potential, PET-OMat, has 0.95 eV.", "The remaining notes are on the crystal's structure and ground state.", "The ground state's bands, in r²SCAN, touch or overlap only slightly, and that functional can close a real gap."]}, "run_times": {"this_property": ["The learned potential PET-MAD, relaxations and nudged elastic bands for a vacancy's hops, then single points of the smaller cell in PET-OMat (47 atoms, at least 3 paths, minima and saddles relaxed again with 287 atoms): 65 s on 16 vCPUs (Intel Xeon).", "The learned potential PET-MAD, finite-difference Hessian to precondition DFT's steps, 2 runs (47 atoms): 28 to 29 s each on 4 vCPUs (AMD EPYC).", "r²SCAN single point, 5 runs (47 atoms, 48 k-points): 31 to 44 s each on 16 vCPUs (AMD EPYC), summing to 3.0 min.", "Together these used 69 vCPU-minutes."]}}